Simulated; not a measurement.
{"formula": "ZnIn6Ga3", "space_group": "P2_1/c", "property": "orbital make-up of the electronic states", "method": {"name": "r²SCAN, with Löwdin's projections of the states", "program": "our DFT code", "known_error": "In our tests on 61 crystals, our DFT code and VASP agreed within 0.05 eV on a centre and 1 point on a share nine times in ten, but another choice of orbitals often changes a share by 10 to 60% of itself, and typically moves a centre by 0.1 eV, or by 0.3 for an early metal's d and 0.7 for a metal's p."}, "notes": ["Our DFT code projects the states on free atoms' orbitals, made orthogonal by Löwdin's method, and our own script averages over energy, so counts and shares are approximate.", "A shell's centre is the mean energy of the middle 80% of its filled states, over all its element's atoms, and its marks are the means around their 10% and 90% points. Its count includes its share of the bonds, so a formally empty shell has one too.", "In our tests against measurement (in arXiv:1505.05245 and arXiv:2007.11150), r²SCAN put the d states of Zn and Cd 1.6 to 3.2 eV too high.", "Energies are from the Fermi level, and states are counted down to −17 eV. A shell may have gaps between its marks, so its centre is a mean and needn't be a level. Weight in a distant band can pull a mark far out, and the centre too.", "Densities of states are of both spins, and are converged to about 5%, except beside narrow peaks and in dips. Those at the Fermi level are averaged over about 0.1 eV, so beside a steep edge they take in its tail.", "The rest of the states lies in shells that aren't named, such as most elements' outer s, or in no orbital, as between the atoms. Most metals' empty p shells aren't projected on, so their neighbours' counts and shares take in part of that weight.", "These states are calculated without spin–orbit coupling, which would split In 5p."], "caution": "The crystal's structure or ground state is in some doubt; see the notes after the results.", "structure": {"cell": {"a": 9.589, "b": 6.683, "c": 11.405, "beta": 140.53}, "sites": [["Zn", "2a", 0, 0, 0], ["In", "4e", 0.0806, 0.1312, 0.6616], ["In", "4e", 0.2793, 0.6051, 0.874], ["In", "4e", 0.412, 0.8811, 0.1808], ["Ga", "2b", 0.5, 0, 0], ["Ga", "4e", 0.177, 0.2621, 0.9672]], "relaxed_in": "r²SCAN", "starting_structure": "a calculated one from the Alexandria database"}, "values": {"filled_shells": {"Zn 3d": {"electrons_per_atom": 9.9, "centre_eV": -7.84, "lower_mark_eV": -8.0, "upper_mark_eV": -7.6}, "In 5s": {"electrons_per_atom": 1.2, "centre_eV": -4.91, "lower_mark_eV": -8.8, "upper_mark_eV": -1.2}, "In 5p": {"electrons_per_atom": 1.8, "centre_eV": -3.6, "lower_mark_eV": -8.3, "upper_mark_eV": -0.6}, "Ga 4s": {"electrons_per_atom": 1.2, "centre_eV": -5.85, "lower_mark_eV": -9.3, "upper_mark_eV": -1.6}, "Ga 4p": {"electrons_per_atom": 2.1, "centre_eV": -3.46, "lower_mark_eV": -7.8, "upper_mark_eV": -0.6}}, "states_at_the_fermi_level_per_eV_per_atom": 0.36, "mean_states_per_eV_per_atom_in_ranges_from_the_fermi_level": {"−1.5 to 0 eV": 0.41, "−0.3 to 0 eV": 0.38, "0 to 0.3 eV": 0.38, "0 to 1.5 eV": 0.4}, "shares_at_the_fermi_level_percent": {"In 5p": 47, "Ga 4p": 25, "In 5s": 17, "Ga 4s": 7, "the rest": 5}, "states_at_the_fermi_level_per_eV_per_atom_of_its_element": {"Zn 3d": 0.011, "In 5s": 0.099, "In 5p": 0.28, "Ga 4s": 0.078, "Ga 4p": 0.29}}, "ground_state": {"method": "r²SCAN", "program": "our DFT code", "energy_above_hull_meV_per_atom": 51, "magnetic_order": "none"}, "notes_on_the_results": {"notes": ["Within 1.5 eV of the Fermi level the density of states, per eV and atom and averaged over about 0.1 eV, is highest (0.44) at +0.75 eV. Within 1.5 eV of the Fermi level it is lowest (0.36) at the Fermi level.", "The remaining notes are on the crystal's structure and ground state.", "The crystal's relaxation moved far from the starting structure."]}, "run_times": {"this_property": ["Our DFT code, r²SCAN single point with density of states (20 atoms, 120 k-points, 630-point k-mesh for the density of states): 60 s on 16 vCPUs (AMD EPYC)."]}}